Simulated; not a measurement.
{"formula": "In3AlSb4", "space_group": "I-42m", "property": "point defect", "of": {"defect": "O on Sb's site"}, "method": {"name": "HSE06 supercell at one k-point, with the atoms held where r²SCAN+rVV10 left them after a search in PBEsol, and corrected for its size", "program": "VASP 6.6.1, with our DFT code for the band gap and the permittivities, our DFT code for the step to the valence-band top, and pydefect 0.10.1 for the correction", "known_error": "Twenty donors' levels were 0.13 eV from measured ones on average, but the eight deeper than 0.1 eV were 0.3 off and the worst 1.2. Any check of this hybrid's levels against measurement, here or in the notes, used r²SCAN's step from the supercell's highest filled level to the valence-band top. None was repeated with the hybrid's own step, which is used here. That step is calculated in our DFT code, and is taken to be the same in VASP."}, "notes": ["Charges from +1 to −3 were calculated, in a supercell of 48 atoms whose images lie 12.0 Å apart. There, at one mean-value k-point, away from Γ, VASP relaxed 18 defect structures with PBEsol, and then, with r²SCAN+rVV10, the best at each charge that the defect held. A relaxation stops, often at its first step in the second functional, once it is predicted to gain under 4 meV more in the first or 8 meV in the second, and that gain is counted. One that runs out of steps may have up to 50 meV left. The size correction (after Kumagai and Oba) uses a static permittivity of 15.1 to 15.2 by axis.", "Only the nearest neighbours are listed, so longer bonds may be left out.", "The remaining notes are on the crystal's structure and ground state.", "Without spin–orbit coupling, a narrow gap in r²SCAN+rVV10 of a compound of Sb, Te, Hg or Tl can be too wide as well as too narrow.", "With spin–orbit coupling a gap in r²SCAN+rVV10 is usually too narrow, so it needn't be nearer the real one than the gap without."], "structure": {"cell": {"a": 6.425, "c": 12.845}, "sites": [["In", "2a", 0, 0, 0], ["In", "4d", 0, 0.5, 0.25], ["Al", "2b", 0, 0, 0.5], ["Sb", "8i", 0.2395, 0.2395, 0.3792]], "relaxed_in": "r²SCAN+rVV10", "starting_structure": "a guess, made by putting other elements into another crystal's structure, and relaxing or resizing it with learned potentials"}, "values": {"host_band_gap_eV": 0.83, "stable_charges": [1, -1], "transition_levels": [{"charges": "+1/-1", "above_valence_band_eV": 0.5, "below_conduction_band_eV": 0.33}]}, "ground_state": {"method": "r²SCAN+rVV10", "program": "our DFT code", "energy_above_hull_meV_per_atom": 1, "magnetic_order": "none"}, "notes_on_the_results": {"notes": ["VASP then ran HSE06 on four of the defect's structures and on the perfect cell, with the atoms held. Those are the states that were stable in r²SCAN or might become so, and the hybrid hasn't tested any other charge. The valence-band top is the perfect cell's highest level, moved by HSE06's own step from its k-point to the true top, and the gap of 0.8 eV is HSE06's by our DFT code. These values leave out spin–orbit coupling, which narrows the ground state's gap by 0.22 eV. The step from the perfect cell's highest filled level to the valence-band top is 0.19 eV, by two HSE06 runs in our DFT code on r²SCAN+rVV10's structures: the perfect supercell at its one k-point, and the crystal's own cell on a k-mesh. Having only one k-point shifts that level, usually downwards through the exact exchange, and counting the step from it cancels that error.", "As the Fermi level rises through the gap, the defect's charge goes from +1 to −1. (+1/−1) lies 0.50 eV above the valence-band top and 0.33 eV below the conduction-band bottom. It takes more than one electron at once (negative U), and there the charge 0 lies 0.16 eV higher.", "Counting from the valence-band top, the study from r²SCAN+rVV10's energies, in the same gap, has (+1/−1) at 0.32 eV.", "At a charge of +1, it has 1 Al at 1.80 Å and 2 In at 2.29 Å, where Sb had 1 Al at 2.67 Å and 3 In at 2.82 Å (of which 1 In is now 4.13 Å away), and lies 0.7 Å off the site. At a charge of −1, it has 1 Al at 1.77 Å and 2 In at 2.22 to 2.34 Å, where Sb had 1 Al at 2.67 Å and 3 In at 2.82 Å (of which 1 In is now 3.34 Å away), and lies 0.9 Å off the site, and one In atom has moved 1.1 Å towards the defect's site."]}, "run_times": {"this_property": ["Our DFT code, r²SCAN single point, 2 runs (8 atoms): 7 s (32 k-points) and 11 s (147 k-points) on 4 vCPUs (AMD EPYC).", "Our DFT code, r²SCAN single point with band energies, 3 runs (8 atoms): from 11 s (5×5×5 k-mesh, bands at 3 k-points) to 20 s (5×5×5 k-mesh, bands at 61 k-points) on 4 vCPUs, summing to 48 s.", "Our DFT code, HSE06 single point with band energies (8 atoms, 75 k-points, bands at 1 k-point): 52 s on 16 vCPUs (AMD EPYC).", "Our DFT code, r²SCAN DFPT Γ-point phonons, permittivity and Born charges with their ground state (8 atoms, 147 k-points, further k-points of its own for the field's response): 71 s on 16 vCPUs (AMD EPYC).", "pydefect, finite-size charge corrections, 22 runs: 2 to 4 s each on 4 vCPUs, summing to 52 s.", "Our DFT code, HSE06 single point of the perfect supercell for the step to the valence-band top (48 atoms, 1 k-point): 43 s on 16 vCPUs (Intel Xeon).", "Our DFT code, HSE06 single point with band edges for the step to the valence-band top (8 atoms, 100 k-points): 1.7 min on 16 vCPUs (Intel Xeon).", "Its runs, timed or not, include those on the perfect crystal, and the semilocal search for the defect's structures."]}}